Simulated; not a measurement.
{"formula": "La2Mg4CoCu", "space_group": "Amm2", "property": "Bader charges", "method": {"name": "r²SCAN, with Bader's analysis of the density", "program": "our DFT code", "known_error": "In our tests on over 100 crystals, our DFT code's and VASP's mean charges of an element differed by 0.01 e in the median, and by about 0.3 e at most, in perchlorates, where our DFT code's match a calculation with all the electrons."}, "notes": ["Sites are numbered by element in the order of the structure's list, and are given only where an element's atoms differ by 0.05 e or more.", "A Bader charge is not an oxidation state: in a salt it's usually smaller, and in an alloy it also counts how the atoms share the space.", "Our own script averages the atoms' charges, and gives any maximum of the density on a bond between two like atoms of a non-metal or metalloid to those atoms.", "Electrons between the atoms, as in an electride, count as an atom's unless the density has a maximum there.", "The remaining notes are on the crystal's structure and ground state.", "r²SCAN puts the magnetic metals Cr, Fe and Co too low in energy beside many of their compounds, so one that has been made can seem unstable, most of all where that element is among its competing phases."], "caution": "The crystal's structure or ground state is in some doubt; see the notes after the results.", "values": {"mean_charges_e": {"La": 0.97, "Mg": 0.92, "Co": -2.98, "Cu": -2.63}, "charges_of_unlike_sites_e": {"La1": 0.86, "La2": 1.08, "Mg1": 1.1, "Mg2": 0.74}, "mean_basin_volumes_Å3": {"La": 27.6, "Mg": 13.1, "Co": 39.1, "Cu": 37.2}}, "structure": {"cell": {"a": 8.03, "b": 4.525, "c": 10.111}, "sites": [["La", "2a", 0, 0, 0], ["La", "2b", 0.5, 0, 0.0912], ["Mg", "4c", 0.1925, 0, 0.6964], ["Mg", "4c", 0.2983, 0, 0.3784], ["Co", "2a", 0, 0, 0.2247], ["Cu", "2b", 0.5, 0, 0.8067]], "relaxed_in": "r²SCAN", "starting_structure": "a calculated one from the Open Quantum Materials Database"}, "ground_state": {"method": "r²SCAN", "program": "our DFT code", "energy_above_hull_meV_per_atom": 53, "magnetic_order": "antiferromagnetic"}, "notes_on_the_results": {"notes": ["The remaining notes are on the crystal's structure and ground state.", "Only some starts reach its moments, and DFT often gives such a metal moments that the real one lacks, so this one's may not be real."]}, "run_times": {"this_property": ["Our DFT code, r²SCAN single point with Bader charges, 2 runs (16 atoms, 288 k-points, spin-polarised): 3.2 to 6.3 min each on 16 vCPUs (AMD EPYC)."]}}